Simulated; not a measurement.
{"formula": "Ca4Al6WO16", "space_group": "I-43m", "property": "the elastic constants, and the bulk, shear and Young's moduli, in HSE06", "method": {"name": "small strains in HSE06, starting from the crystal as relaxed in HSE06", "program": "dft", "run_in": "HSE06", "as_run": ["The DFT code strained the relaxed crystal in HSE06. Its stresses are corrected for a coarse k-mesh by runs of r²SCAN."], "in_general": "The crystal is relaxed in HSE06, with D3 dispersion if its ground state is in HSE06+D3 or has layers, chains or molecules, and strained slightly along each independent direction, in its magnetic order. Each cell's atoms are relaxed on a coarse k-mesh, and r²SCAN's change of stress on a fine one corrects for that, except in magnetic, correlated or nearly gapless insulators. The moduli are Hill's means at 0 K. The DFT code relaxes the crystal and each strained cell's atoms, and gives the stresses. Our own scripts combine them and fit the constants."}, "notes": ["The DFT code strained the relaxed crystal in HSE06. Its stresses are corrected for a coarse k-mesh by runs of r²SCAN."], "values": {"bulk_modulus_in_HSE06_in_GPa": 89, "shear_modulus_in_HSE06_in_GPa": 38, "Young's_modulus_in_HSE06_in_GPa": 99}, "structure": {"cell": {"a": 9.377}, "sites": [["Ca", "8c", 0.2482, 0.2482, 0.2482], ["Al", "12d", 0.25, 0.5, 0], ["W", "2a", 0, 0, 0], ["O", "8c", 0.1087, 0.1087, 0.1087], ["O", "24g", 0.1542, 0.1542, 0.5416]], "relaxed_in": "HSE06", "starting_structure": "a calculated one from the Materials Project"}, "notes_on_the_results": {"notes": ["Elastic constants in GPa (atoms relaxed under strains of about 1%): C₁₁ = 116, C₁₂ = 75.3, C₄₄ = 56.9.", "A polycrystal, by Hill's mean: bulk modulus 88.7 GPa, shear modulus 37.5 GPa, Young's modulus 98.7 GPa, Poisson's ratio 0.31.", "Held at HSE06's lattice and not its own, and with its atoms relaxed, r²SCAN gives a bulk modulus of 87.4 GPa and a shear modulus of 36.9 GPa."]}, "run_times": {"this_calculation": ["r²SCAN relaxation in a fixed cell for the elastic constants, 3 runs (27 atoms, 4×4×4 k-mesh): from 20 s (6 steps) to 30 s (5 steps) on 16 vCPUs, summing to 78 s.", "HSE06 relaxation in a fixed cell for the elastic constants, 2 runs (27 atoms, 2×2×2 k-mesh, 3 steps): 21 to 40 s each on 16 vCPUs.", "r²SCAN single point for the elastic constants, 4 runs (27 atoms): from 9 s (2×2×2 k-mesh) to 26 s (4×4×4 k-mesh) on 4 vCPUs (AMD EPYC), summing to 71 s.", "Together these used 42 vCPU-minutes."]}}